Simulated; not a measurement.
{"material": "amorphous Si₀.₆Pr₀.₄O₁.₈ on SiGe₃", "family": "amorphous insulators on silicon, germanium and other cubic channels", "design": {"channel": "SiGe3", "host": "Si", "guest": "Pr", "share": 0.4, "nitrogen": 0}, "what": "one periodic stack of amorphous Si₀.₆Pr₀.₄O₁.₈ and SiGe₃(001), with two interfaces", "formula": "Pr18Ge64O97Si51", "method": "A stack is periodic, with two abrupt interfaces on SiGe₃(001), and has no native oxide, interlayer, hydrogen or fixed charge. The insulator has just enough extra anions to take the electrons of the faces' cut bonds. The channel is an unstrained, ordered cell of eight atoms, and not a random alloy. The insulator was melted and quenched between the faces by the learned potential PET-MAD, with every mass set to 25 u, under restraints that keep the channel whole, its back bonds free of anions, the anions apart and the film unpolarised. Then r²SCAN relaxed it for up to about eight steps at one k-point, with the channel's inner planes held, and lined up the two sides by the potentials at their atoms. The insulator's edges are medians over 6 cells of the glass alone, which PET-MAD quenched and r²SCAN relaxed. They are from PBE0 with 1/ε∞ of exact exchange, in one snapshot of PET-MAD's zero-point and 300 K vibrations. The channel's edges are HSE06's at r²SCAN's lattice, with the valence edge raised as spin–orbit coupling raises r²SCAN's. The code is our DFT code, but for the channel's lattice and spin–orbit shift and the glass's ε∞, which are VASP's.", "check_against_measurements": {"summary": "This method failed its check, against internal photoemission from one group on 12 channels and photoemission from seven groups on silicon. Between channels, a change in the insulator's conduction edge over the channel's valence edge was 0.68 eV off (root mean square), where 0.5 was allowed and predicting no change gives 0.70. A change of insulator was 0.69 eV off for electrons, against 0.64, and 0.87 for holes, against 0.92. Without silica, both were about twice as far off as predicting no change. Against internal photoemission, the conduction edges of insulators other than silica lay 0.5 eV too low on silicon, on average, and 0.5 eV too high on germanium. Barriers for holes were 0.7 eV too high on average, and Al₂O₃'s and HfO₂'s on silicon 0.9 to 2.3 eV too high. Nine of the alloy channels weren't compared, SiGe among them. The channel's gap, which the barrier for electrons subtracts, is unchecked, as are the density, the permittivity and the bonds.", "properties": {}}, "known_limit": "Where our DFT code holds a lanthanide's 4f shell in the core, it uses pslibrary's PAW files with an added f projector. That projector was set by agreement with VASP, so a repeat in VASP isn't wholly independent.", "caveats": ["The potential feels no long-range field, and it sets where the ions near the interface end up, and so the interface's dipole. Melting eight pairs again in r²SCAN moved their mean barriers by up to 0.7 eV, and the standard errors leave that out.", "A stack has a gap if r²SCAN gives it over 0.3 eV at its one k-point. The others are averaged in, and the mean is unsound if they are the majority.", "The learned potential treated Pr as La. DFT has Pr with its 4f shell in the core, so the edges leave out any 4f levels.", "By our own rule, a cell is partly crystallised if its cations' strongest Bragg peak is over half a perfect crystal's. Glassy ones have 0.15 to 0.4 of it, and some lie between.", "The hybrid's gaps of these glasses can miss those of real films by about 2 eV either way. Silica's is 9.9 eV against a measured 8.9 (Afanas'ev and Stesmans, 2000)."], "this_stack": {"electron_barrier_ev": 3.59, "hole_barrier_ev": 2.785, "r2scan_gap_at_one_k_point_ev": 0.457}, "mean_of_all_stacks": {"electron_barrier_ev": 3.258, "hole_barrier_ev": 3.117, "percent_with_a_gap": 90.0}, "partly_crystallised": false, "strongest_bragg_peak_of_the_cations": 0.268, "mean_atom_of_the_channel_faces": {"bonds_to_insulator_anions": 1.938, "bonds_to_insulator_cations": 0.0, "bonds_along_the_face": 0.125, "share_with_under_four_bonds": 0.0}, "largest_force_left_ev_angstrom": 0.135, "quench_ps": 13.8, "structure_from_learned_potential": {"lattice_angstrom": [[11.229, 0.0, 0.0], [0.0, 11.229, 0.0], [0.0, 0.0, 32.556]], "sites_fractional": [["Ge", 0.0294, 0.0001, 0.4301], ["Ge", 0.2221, 0.2281, 0.4454], ["Ge", 0.9782, 0.4636, 0.4294], ["Ge", 0.2935, 0.7827, 0.4257], ["Ge", 0.4556, 0.9437, 0.4284], ["Ge", 0.7527, 0.2642, 0.4274], ["Ge", 0.5118, 0.5172, 0.428], ["Ge", 0.7254, 0.7275, 0.431], ["Ge", 0.3669, 0.1222, 0.3926], ["Ge", 0.3752, 0.6245, 0.3835], ["Ge", 0.8758, 0.1172, 0.3905], ["Ge", 0.8731, 0.6184, 0.3892], ["Si", 0.1319, 0.363, 0.3901], ["Si", 0.1366, 0.8712, 0.3847], ["Si", 0.6257, 0.3807, 0.3841], ["Si", 0.6223, 0.8725, 0.3875], ["Si", 0.252, 0.002, 0.3446], ["Si", 0.2463, 0.4941, 0.3463], ["Si", 0.7487, 0.9971, 0.3469], ["Si", 0.7499, 0.5008, 0.344], ["Ge", 0.0011, 0.2463, 0.3466], ["Ge", 0.0008, 0.7479, 0.3466], ["Ge", 0.4972, 0.2464, 0.3471], ["Ge", 0.5034, 0.7503, 0.343], ["Ge", 0.1264, 0.1236, 0.3018], ["Ge", 0.3736, 0.3764, 0.3018], ["Ge", 0.1264, 0.6236, 0.3018], ["Ge", 0.3736, 0.8764, 0.3018], ["Ge", 0.6264, 0.1236, 0.3018], ["Ge", 0.8736, 0.3764, 0.3018], ["Ge", 0.6264, 0.6236, 0.3018], ["Ge", 0.8736, 0.8764, 0.3018], ["Ge", 0.0014, 0.9986, 0.2577], ["Ge", 0.2486, 0.2514, 0.2577], ["Ge", 0.0014, 0.4986, 0.2577], ["Ge", 0.2486, 0.7514, 0.2577], ["Ge", 0.5014, 0.9986, 0.2577], ["Ge", 0.7486, 0.2514, 0.2577], ["Ge", 0.5014, 0.4986, 0.2577], ["Ge", 0.7486, 0.7514, 0.2577], ["Ge", 0.3736, 0.1236, 0.2146], ["Ge", 0.3736, 0.6236, 0.2146], ["Ge", 0.8736, 0.1236, 0.2146], ["Ge", 0.8736, 0.6236, 0.2146], ["Si", 0.1264, 0.3764, 0.2146], ["Si", 0.1264, 0.8764, 0.2146], ["Si", 0.6264, 0.3764, 0.2146], ["Si", 0.6264, 0.8764, 0.2146], ["Si", 0.2486, 0.9986, 0.1725], ["Si", 0.2486, 0.4986, 0.1725], ["Si", 0.7486, 0.9986, 0.1725], ["Si", 0.7486, 0.4986, 0.1725], ["Ge", 0.0014, 0.2514, 0.1725], ["Ge", 0.0014, 0.7514, 0.1725], ["Ge", 0.5014, 0.2514, 0.1725], ["Ge", 0.5014, 0.7514, 0.1725], ["Ge", 0.1264, 0.1236, 0.1293], ["Ge", 0.3736, 0.3764, 0.1293], ["Ge", 0.1264, 0.6236, 0.1293], ["Ge", 0.3736, 0.8764, 0.1293], ["Ge", 0.6264, 0.1236, 0.1293], ["Ge", 0.8736, 0.3764, 0.1293], ["Ge", 0.6264, 0.6236, 0.1293], ["Ge", 0.8736, 0.8764, 0.1293], ["Ge", 0.0091, 0.9955, 0.0859], ["Ge", 0.2499, 0.2503, 0.0844], ["Ge", 0.0087, 0.4975, 0.0841], ["Ge", 0.2517, 0.7459, 0.0829], ["Ge", 0.5057, 0.9977, 0.0861], ["Ge", 0.755, 0.2423, 0.0866], ["Ge", 0.5076, 0.4964, 0.0839], ["Ge", 0.7493, 0.7472, 0.0847], ["Ge", 0.3776, 0.1197, 0.0441], ["Ge", 0.3812, 0.6177, 0.0383], ["Ge", 0.8821, 0.1181, 0.0438], ["Ge", 0.8747, 0.6176, 0.0427], ["Si", 0.1421, 0.3826, 0.039], ["Si", 0.1296, 0.8767, 0.0409], ["Si", 0.6386, 0.3663, 0.0442], ["Si", 0.6326, 0.8805, 0.0427], ["Si", 0.2716, 0.9865, 0.0019], ["Si", 0.2986, 0.4662, 0.9937], ["Si", 0.7848, 0.9712, 0.0031], ["Si", 0.7737, 0.4697, 0.0029], ["Ge", 0.9893, 0.2702, 0.0034], ["Ge", 0.9864, 0.7599, 0.0011], ["Ge", 0.4989, 0.2528, 0.0029], ["Ge", 0.4841, 0.7806, 0.0005], ["Si", 0.6399, 0.0992, 0.9333], ["O", 0.5772, 0.7715, 0.8736], ["O", 0.546, 0.1858, 0.9558], ["O", 0.406, 0.2489, 0.8391], ["O", 0.4749, 0.4871, 0.5537], ["Si", 0.0272, 0.7068, 0.5719], ["O", 0.5824, 0.9822, 0.9123], ["O", 0.1785, 0.4993, 0.7328], ["Pr", 0.2509, 0.7702, 0.6399], ["O", 0.2679, 0.5214, 0.9491], ["Pr", 0.572, 0.6437, 0.6891], ["O", 0.0316, 0.9889, 0.926], ["Si", 0.512, 0.8532, 0.9085], ["O", 0.0743, 0.9962, 0.7288], ["O", 0.2807, 0.3916, 0.6708], ["O", 0.1422, 0.4401, 0.8877], ["O", 0.5602, 0.648, 0.7678], ["O", 0.3506, 0.7579, 0.8067], ["O", 0.034, 0.058, 0.8087], ["O", 0.6537, 0.2174, 0.4638], ["Pr", 0.9143, 0.6778, 0.6651], ["Si", 0.8677, 0.7352, 0.8658], ["Pr", 0.8636, 0.1138, 0.6774], ["Si", 0.7354, 0.3005, 0.8729], ["O", 0.7232, 0.3842, 0.5346], ["O", 0.62, 0.6652, 0.5922], ["O", 0.2268, 0.0594, 0.9611], ["O", 0.0129, 0.8203, 0.6065], ["O", 0.8892, 0.9016, 0.771], ["O", 0.1899, 0.216, 0.5986], ["O", 0.3763, 0.8783, 0.8993], ["O", 0.8051, 0.4106, 0.8939], ["O", 0.1207, 0.5558, 0.6562], ["O", 0.2874, 0.9037, 0.698], ["O", 0.7468, 0.5781, 0.6705], ["Si", 0.888, 0.8453, 0.5032], ["O", 0.8101, 0.6642, 0.9046], ["O", 0.9554, 0.5501, 0.7854], ["Si", 0.2597, 0.8703, 0.805], ["O", 0.518, 0.9409, 0.4788], ["Si", 0.4643, 0.9535, 0.5249], ["O", 0.4088, 0.6772, 0.5904], ["O", 0.6745, 0.0337, 0.5886], ["O", 0.4701, 0.2421, 0.6896], ["O", 0.5698, 0.4531, 0.7264], ["O", 0.1728, 0.8232, 0.7664], ["Pr", 0.2288, 0.1682, 0.822], ["O", 0.6938, 0.5274, 0.9677], ["O", 0.8205, 0.1692, 0.5448], ["O", 0.2496, 0.449, 0.806], ["O", 0.2637, 0.158, 0.6762], ["Si", 0.5856, 0.5061, 0.7713], ["O", 0.5744, 0.2527, 0.5908], ["O", 0.361, 0.8795, 0.9872], ["O", 0.9599, 0.6001, 0.595], ["O", 0.8703, 0.8654, 0.9874], ["O", 0.655, 0.8815, 0.7469], ["Si", 0.2049, 0.3879, 0.7645], ["O", 0.5075, 0.8233, 0.6415], ["O", 0.261, 0.7142, 0.4717], ["O", 0.7867, 0.7734, 0.4779], ["O", 0.7313, 0.4985, 0.7835], ["Pr", 0.3032, 0.5939, 0.5238], ["O", 0.8415, 0.3251, 0.6069], ["O", 0.3374, 0.2183, 0.4818], ["O", 0.5313, 0.8595, 0.5556], ["O", 0.3304, 0.6244, 0.6831], ["O", 0.4978, 0.0909, 0.5406], ["Si", 0.1573, 0.1539, 0.642], ["Pr", 0.0475, 0.3974, 0.6107], ["Pr", 0.8849, 0.3265, 0.7665], ["O", 0.167, 0.4404, 0.5432], ["O", 0.8193, 0.9342, 0.5344], ["Pr", 0.6527, 0.3396, 0.6614], ["O", 0.5204, 0.4975, 0.6365], ["O", 0.6159, 0.6255, 0.4477], ["O", 0.0458, 0.6948, 0.9564], ["Pr", 0.2268, 0.1153, 0.5347], ["Si", 0.8013, 0.0423, 0.5663], ["O", 0.3248, 0.9381, 0.5285], ["Si", 0.1604, 0.8793, 0.7199], ["Si", 0.9758, 0.0185, 0.7655], ["O", 0.3963, 0.3633, 0.9845], ["O", 0.74, 0.0504, 0.9648], ["O", 0.168, 0.8613, 0.8431], ["O", 0.6671, 0.1224, 0.6705], ["O", 0.3023, 0.2963, 0.7435], ["O", 0.8314, 0.87, 0.6911], ["O", 0.9698, 0.9176, 0.4709], ["O", 0.3273, 0.9941, 0.7978], ["Si", 0.0291, 0.9635, 0.597], ["Pr", 0.6318, 0.5745, 0.9049], ["O", 0.0014, 0.6773, 0.865], ["O", 0.8103, 0.6992, 0.7448], ["Si", 0.7926, 0.8466, 0.7379], ["Pr", 0.972, 0.5183, 0.9181], ["Si", 0.2307, 0.5219, 0.6861], ["O", 0.1112, 0.2757, 0.4865], ["O", 0.0432, 0.217, 0.9551], ["Pr", 0.5432, 0.3122, 0.5149], ["O", 0.1519, 0.0797, 0.4518], ["O", 0.7897, 0.6895, 0.825], ["Pr", 0.4955, 0.0284, 0.6833], ["Pr", 0.1501, 0.6283, 0.8135], ["O", 0.7214, 0.1749, 0.9006], ["O", 0.0426, 0.2255, 0.6583], ["O", 0.9661, 0.7507, 0.5294], ["Si", 0.4678, 0.3712, 0.8482], ["O", 0.0415, 0.5012, 0.478], ["O", 0.5994, 0.357, 0.8714], ["O", 0.4375, 0.4658, 0.471], ["O", 0.1697, 0.6925, 0.5707], ["Si", 0.0685, 0.3937, 0.5109], ["O", 0.3968, 0.454, 0.8829], ["O", 0.9587, 0.3553, 0.5409], ["O", 0.8899, 0.1218, 0.7491], ["O", 0.1207, 0.011, 0.6332], ["O", 0.8045, 0.2487, 0.8336], ["O", 0.142, 0.148, 0.8866], ["Si", 0.2654, 0.5066, 0.8979], ["Si", 0.3343, 0.2753, 0.6947], ["O", 0.8573, 0.8763, 0.8669], ["Si", 0.1136, 0.1059, 0.9328], ["O", 0.8218, 0.3109, 0.7028], ["Pr", 0.1841, 0.8188, 0.9102], ["Si", 0.8273, 0.6114, 0.7847], ["O", 0.8869, 0.3881, 0.9841], ["Si", 0.5136, 0.5601, 0.5929], ["O", 0.4519, 0.0567, 0.618], ["O", 0.0941, 0.3017, 0.7753], ["Si", 0.551, 0.1132, 0.5887], ["Si", 0.5244, 0.776, 0.5953], ["Pr", 0.541, 0.8176, 0.8045], ["O", 0.0726, 0.9929, 0.5524], ["O", 0.8977, 0.0242, 0.6047], ["O", 0.2533, 0.6399, 0.8802], ["O", 0.5089, 0.4519, 0.809], ["O", 0.5369, 0.7614, 0.9487], ["O", 0.095, 0.7825, 0.691], ["Pr", 0.9192, 0.0596, 0.8682], ["O", 0.868, 0.3616, 0.4465], ["Si", 0.8234, 0.3121, 0.5574]]}, "structure_after_r2scan": {"lattice_angstrom": [[11.229, 0.0, 0.0], [0.0, 11.229, 0.0], [0.0, 0.0, 32.556]], "sites_fractional": [["Ge", 0.017, 0.0111, 0.4283], ["Ge", 0.1917, 0.2502, 0.4487], ["Ge", 0.9687, 0.4711, 0.4294], ["Ge", 0.2824, 0.7875, 0.4265], ["Ge", 0.4491, 0.9408, 0.4291], ["Ge", 0.7444, 0.2735, 0.4294], ["Ge", 0.5056, 0.5274, 0.4288], ["Ge", 0.7175, 0.7364, 0.4308], ["Ge", 0.3819, 0.1136, 0.3886], ["Ge", 0.3692, 0.6312, 0.3845], ["Ge", 0.8639, 0.1253, 0.3914], ["Ge", 0.8676, 0.6269, 0.389], ["Si", 0.1241, 0.3702, 0.3887], ["Si", 0.1287, 0.8786, 0.386], ["Si", 0.6229, 0.3903, 0.3859], ["Si", 0.6166, 0.8775, 0.3857], ["Si", 0.2491, 0.0023, 0.3446], ["Si", 0.2474, 0.4972, 0.346], ["Si", 0.7477, 0.9991, 0.3463], ["Si", 0.7491, 0.5026, 0.3441], ["Ge", 0.9969, 0.2454, 0.3465], ["Ge", 0.0014, 0.7503, 0.3463], ["Ge", 0.5008, 0.2548, 0.347], ["Ge", 0.5009, 0.7499, 0.3426], ["Ge", 0.1264, 0.1236, 0.3018], ["Ge", 0.3736, 0.3764, 0.3018], ["Ge", 0.1264, 0.6236, 0.3018], ["Ge", 0.3736, 0.8764, 0.3018], ["Ge", 0.6264, 0.1236, 0.3018], ["Ge", 0.8736, 0.3764, 0.3018], ["Ge", 0.6264, 0.6236, 0.3018], ["Ge", 0.8736, 0.8764, 0.3018], ["Ge", 0.0014, 0.9986, 0.2577], ["Ge", 0.2486, 0.2514, 0.2577], ["Ge", 0.0014, 0.4986, 0.2577], ["Ge", 0.2486, 0.7514, 0.2577], ["Ge", 0.5014, 0.9986, 0.2577], ["Ge", 0.7486, 0.2514, 0.2577], ["Ge", 0.5014, 0.4986, 0.2577], ["Ge", 0.7486, 0.7514, 0.2577], ["Ge", 0.3736, 0.1236, 0.2146], ["Ge", 0.3736, 0.6236, 0.2146], ["Ge", 0.8736, 0.1236, 0.2146], ["Ge", 0.8736, 0.6236, 0.2146], ["Si", 0.1264, 0.3764, 0.2146], ["Si", 0.1264, 0.8764, 0.2146], ["Si", 0.6264, 0.3764, 0.2146], ["Si", 0.6264, 0.8764, 0.2146], ["Si", 0.2486, 0.9986, 0.1725], ["Si", 0.2486, 0.4986, 0.1725], ["Si", 0.7486, 0.9986, 0.1725], ["Si", 0.7486, 0.4986, 0.1725], ["Ge", 0.0014, 0.2514, 0.1725], ["Ge", 0.0014, 0.7514, 0.1725], ["Ge", 0.5014, 0.2514, 0.1725], ["Ge", 0.5014, 0.7514, 0.1725], ["Ge", 0.1264, 0.1236, 0.1293], ["Ge", 0.3736, 0.3764, 0.1293], ["Ge", 0.1264, 0.6236, 0.1293], ["Ge", 0.3736, 0.8764, 0.1293], ["Ge", 0.6264, 0.1236, 0.1293], ["Ge", 0.8736, 0.3764, 0.1293], ["Ge", 0.6264, 0.6236, 0.1293], ["Ge", 0.8736, 0.8764, 0.1293], ["Ge", 0.005, 0.9983, 0.0855], ["Ge", 0.246, 0.2549, 0.0847], ["Ge", 0.0065, 0.4998, 0.0842], ["Ge", 0.249, 0.7475, 0.0835], ["Ge", 0.5019, 0.0009, 0.0862], ["Ge", 0.7517, 0.244, 0.0871], ["Ge", 0.5051, 0.4976, 0.0844], ["Ge", 0.7475, 0.7497, 0.0856], ["Ge", 0.3703, 0.123, 0.0444], ["Ge", 0.3777, 0.6194, 0.0391], ["Ge", 0.8757, 0.121, 0.0429], ["Ge", 0.87, 0.619, 0.0433], ["Si", 0.1378, 0.3859, 0.0377], ["Si", 0.1251, 0.8759, 0.0409], ["Si", 0.6339, 0.3667, 0.0445], ["Si", 0.6302, 0.8825, 0.0434], ["Si", 0.2663, 0.9873, 0.0022], ["Si", 0.2957, 0.4728, 0.9929], ["Si", 0.7786, 0.9732, 0.0021], ["Si", 0.768, 0.4719, 0.0034], ["Ge", 0.9839, 0.2733, 0.0033], ["Ge", 0.9807, 0.7597, 0.0011], ["Ge", 0.4921, 0.2553, 0.0035], ["Ge", 0.4818, 0.7811, 0.003], ["Si", 0.6255, 0.0953, 0.9328], ["O", 0.5584, 0.7656, 0.8758], ["O", 0.5381, 0.1854, 0.9569], ["O", 0.391, 0.2587, 0.8384], ["O", 0.4492, 0.4991, 0.5532], ["Si", 0.0068, 0.7271, 0.5722], ["O", 0.5603, 0.979, 0.9143], ["O", 0.1625, 0.5205, 0.735], ["Pr", 0.2324, 0.7875, 0.6388], ["O", 0.2735, 0.5353, 0.9488], ["Pr", 0.5441, 0.6573, 0.6877], ["O", 0.0202, 0.9859, 0.9256], ["Si", 0.4941, 0.8468, 0.9109], ["O", 0.0669, 0.0112, 0.7308], ["O", 0.2549, 0.4085, 0.6714], ["O", 0.1338, 0.4288, 0.8963], ["O", 0.5448, 0.6555, 0.7645], ["O", 0.3495, 0.7856, 0.8073], ["O", 0.0163, 0.0733, 0.8096], ["O", 0.6449, 0.2307, 0.4661], ["Pr", 0.8962, 0.7014, 0.6641], ["Si", 0.8468, 0.7395, 0.8641], ["Pr", 0.839, 0.128, 0.6775], ["Si", 0.7199, 0.3022, 0.8732], ["O", 0.6992, 0.4085, 0.5349], ["O", 0.5955, 0.6819, 0.5888], ["O", 0.2159, 0.0552, 0.9613], ["O", 0.9925, 0.8414, 0.6063], ["O", 0.8821, 0.9116, 0.7718], ["O", 0.1653, 0.2348, 0.5994], ["O", 0.3559, 0.8659, 0.9057], ["O", 0.789, 0.407, 0.8972], ["O", 0.0872, 0.5669, 0.6592], ["O", 0.275, 0.923, 0.6959], ["O", 0.7244, 0.6058, 0.6703], ["Si", 0.8754, 0.867, 0.5024], ["O", 0.7924, 0.6639, 0.9023], ["O", 0.9389, 0.5569, 0.7855], ["Si", 0.2477, 0.8863, 0.8041], ["O", 0.5104, 0.9535, 0.4787], ["Si", 0.4426, 0.9715, 0.5225], ["O", 0.3846, 0.6901, 0.5891], ["O", 0.6495, 0.0486, 0.5848], ["O", 0.4443, 0.2556, 0.6883], ["O", 0.5463, 0.4631, 0.7229], ["O", 0.1698, 0.8308, 0.7641], ["Pr", 0.2055, 0.1901, 0.8222], ["O", 0.6853, 0.5311, 0.9696], ["O", 0.7973, 0.1926, 0.5453], ["O", 0.2226, 0.4583, 0.8082], ["O", 0.2361, 0.1759, 0.6773], ["Si", 0.569, 0.5135, 0.7678], ["O", 0.5508, 0.2685, 0.5892], ["O", 0.3644, 0.8864, 0.9912], ["O", 0.9389, 0.6214, 0.5956], ["O", 0.8658, 0.8672, 0.9883], ["O", 0.6472, 0.8937, 0.7492], ["Si", 0.1828, 0.4036, 0.765], ["O", 0.4797, 0.8367, 0.6402], ["O", 0.2511, 0.723, 0.4728], ["O", 0.7754, 0.7973, 0.4758], ["O", 0.7159, 0.5065, 0.7789], ["Pr", 0.2797, 0.6033, 0.5262], ["O", 0.8148, 0.3483, 0.6075], ["O", 0.3183, 0.2349, 0.4785], ["O", 0.5013, 0.8773, 0.5549], ["O", 0.3042, 0.6401, 0.6811], ["O", 0.473, 0.1102, 0.5379], ["Si", 0.1302, 0.1744, 0.6429], ["Pr", 0.0202, 0.4154, 0.6115], ["Pr", 0.8647, 0.3337, 0.7668], ["O", 0.1448, 0.4528, 0.5458], ["O", 0.805, 0.9584, 0.5323], ["Pr", 0.6271, 0.3511, 0.6609], ["O", 0.5001, 0.5139, 0.6353], ["O", 0.6094, 0.6359, 0.4487], ["O", 0.032, 0.6935, 0.9554], ["Pr", 0.2132, 0.1354, 0.5373], ["Si", 0.7794, 0.0632, 0.5649], ["O", 0.3028, 0.9596, 0.5217], ["Si", 0.1499, 0.895, 0.719], ["Si", 0.9637, 0.0317, 0.7657], ["O", 0.3911, 0.3671, 0.9847], ["O", 0.7308, 0.0457, 0.9625], ["O", 0.1504, 0.86, 0.84], ["O", 0.6423, 0.1354, 0.6662], ["O", 0.2825, 0.3149, 0.7441], ["O", 0.8209, 0.8924, 0.692], ["O", 0.9655, 0.936, 0.4719], ["O", 0.2949, 0.0189, 0.7985], ["Si", 0.0068, 0.9854, 0.5975], ["Pr", 0.6154, 0.5725, 0.9068], ["O", 0.9817, 0.6834, 0.8628], ["O", 0.8049, 0.7128, 0.7436], ["Si", 0.7838, 0.8609, 0.7385], ["Pr", 0.957, 0.5227, 0.9157], ["Si", 0.2041, 0.5386, 0.6866], ["O", 0.0893, 0.2829, 0.4915], ["O", 0.0306, 0.2108, 0.956], ["Pr", 0.5248, 0.3276, 0.5147], ["O", 0.1404, 0.0987, 0.4455], ["O", 0.768, 0.6958, 0.8227], ["Pr", 0.466, 0.0457, 0.6798], ["Pr", 0.1305, 0.6468, 0.8098], ["O", 0.7016, 0.1714, 0.8985], ["O", 0.0151, 0.2465, 0.6585], ["O", 0.9475, 0.7697, 0.5294], ["Si", 0.4544, 0.3803, 0.8464], ["O", 0.0346, 0.5098, 0.4776], ["O", 0.5865, 0.3651, 0.87], ["O", 0.4291, 0.4764, 0.4713], ["O", 0.1493, 0.7105, 0.5711], ["Si", 0.0471, 0.4074, 0.5132], ["O", 0.3862, 0.4657, 0.8813], ["O", 0.9332, 0.3795, 0.5418], ["O", 0.8742, 0.1309, 0.7485], ["O", 0.0925, 0.032, 0.6352], ["O", 0.7921, 0.2545, 0.8339], ["O", 0.1265, 0.1479, 0.8868], ["Si", 0.2519, 0.5089, 0.8979], ["Si", 0.3096, 0.2923, 0.695], ["O", 0.8344, 0.8807, 0.8662], ["Si", 0.1024, 0.1026, 0.9329], ["O", 0.7915, 0.3186, 0.7034], ["Pr", 0.1602, 0.8168, 0.9073], ["Si", 0.8117, 0.6195, 0.7821], ["O", 0.8826, 0.3935, 0.9841], ["Si", 0.4923, 0.5742, 0.5915], ["O", 0.423, 0.0721, 0.6137], ["O", 0.0723, 0.3151, 0.7736], ["Si", 0.5271, 0.1293, 0.5865], ["Si", 0.4987, 0.7906, 0.5936], ["Pr", 0.5452, 0.8156, 0.8061], ["O", 0.0582, 0.0159, 0.554], ["O", 0.8736, 0.0443, 0.604], ["O", 0.2221, 0.6358, 0.8776], ["O", 0.4964, 0.4591, 0.8067], ["O", 0.5283, 0.7568, 0.9509], ["O", 0.0811, 0.8019, 0.6897], ["Pr", 0.9057, 0.0641, 0.8685], ["O", 0.8649, 0.3661, 0.4478], ["Si", 0.7977, 0.3353, 0.5581]]}, "definitions": "The barrier for holes is the channel's valence edge less the insulator's, and that for electrons is the insulator's conduction edge less the channel's. By our own rule, the glass's valence edge passes over one filled level for every 20 anions, which in oxides usually puts it 0.2 to 0.7 eV under the highest, and with nitrogen can put it further. Its conduction edge passes over up to as many empty levels that are spread over fewer than ten atoms.", "run_times": ["r²SCAN and HSE06 on the channel's crystal in our DFT code (8 atoms): 227 s on 16 vCPUs (AMD EPYC).", "melt, quench and vibrations of the glass with PET-MAD, 6 runs (112 atoms): 1,250 to 3,687 s each on 4 vCPUs (AMD EPYC, Intel Xeon).", "r²SCAN relaxation of the glass in our DFT code, 6 runs (112 atoms): 266 to 708 s each on 16 vCPUs (Intel Xeon).", "levels of the glass in our DFT code, once with HSE06 and twice with dielectric-dependent PBE0, 6 runs (112 atoms): 241 to 460 s each on 16 vCPUs (AMD EPYC, Intel Xeon).", "melt and quench of the insulator on the channel with PET-MAD, 10 runs (230 atoms): 433 to 1,594 s each on 16 vCPUs (AMD EPYC, Intel Xeon).", "r²SCAN relaxation of the stack in our DFT code, 10 runs (230 atoms): 248 to 857 s each on 16 vCPUs (AMD EPYC, Intel Xeon)."]}